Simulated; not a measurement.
{"formula": "Pb6Sb2AsI3", "space_group": "C2/m", "property": "Bader charges", "method": {"name": "r²SCAN+rVV10, with Bader's analysis of the density", "program": "our DFT code", "known_error": "In our tests on over 100 crystals, our DFT code's and VASP's mean charges of an element differed by 0.01 e in the median, and by about 0.3 e at most, in perchlorates, where our DFT code's match a calculation with all the electrons."}, "notes": ["A Bader charge is not an oxidation state: in a salt it's usually smaller, and in an alloy it also counts how the atoms share the space.", "Our own script averages the atoms' charges, and gives any maximum of the density on a bond between two like atoms of a non-metal or metalloid to those atoms.", "Electrons between the atoms, as in an electride, count as an atom's unless the density has a maximum there.", "The values leave out spin–orbit coupling."], "caution": "The crystal's structure or ground state is in some doubt; see the notes after the results.", "values": {"mean_charges_e": {"Pb": 0.69, "Sb": -0.75, "As": -0.95, "I": -0.57}, "mean_basin_volumes_Å3": {"Pb": 29.1, "Sb": 37.9, "As": 30.9, "I": 44.6}}, "structure": {"cell": {"a": 7.849, "b": 13.603, "c": 8.205, "beta": 108.65}, "sites": [["Pb", "4i", 0.2488, 0, 0.7917], ["Pb", "8j", 0.2281, 0.1597, 0.2061], ["Sb", "4g", 0, 0.3344, 0], ["As", "2a", 0, 0, 0], ["I", "2d", 0, 0.5, 0.5], ["I", "4h", 0, 0.1732, 0.5]], "relaxed_in": "r²SCAN+rVV10", "starting_structure": "a calculated one from the Alexandria database"}, "ground_state": {"method": "r²SCAN+rVV10", "program": "our DFT code", "energy_above_hull_meV_per_atom": 3, "magnetic_order": "none"}, "notes_on_the_results": {"notes": ["The remaining notes are on the crystal's structure and ground state.", "The ground state's bands, in r²SCAN+rVV10, touch or overlap only slightly, and that functional can close a real gap.", "Spin–orbit coupling takes the ground state's density of states at the Fermi level from 0.01 to 0.04 per eV per atom."]}, "run_times": {"this_property": ["Our DFT code, r²SCAN+rVV10 single point with Bader charges (12 atoms, 240 k-points): 41 s on 16 vCPUs (Intel Xeon)."]}}